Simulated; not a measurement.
{"material": "amorphous SiO₂/largely crystalline HfO₂ with an oxide layer of 75% Ge and 25% Dy", "family": "dipole layers between amorphous silica and largely crystalline hafnia", "design": {"dopant": "Dy", "codopant": "Ge", "share": 75}, "added_cations_1e14_per_cm2": {"Dy": 1.81, "Ge": 5.44}, "method": "Learned potentials made this structure. NEP89 quenched the two films, and PET-MAD relaxed them, and then, with every mass set to 25 u, melted the middle of the stack at 5000 K, held it at 3200 K for 4.5 ps, cooled it to 1400 K in 9 ps and then to 100 K, and relaxed it. r²SCAN in our DFT code at 500 eV (PAW, Γ point, dipole correction) then relaxed it for up to 12 steps, towards 0.12 eV/Å. Atoms tagged 0 stayed where the potentials put them, and those tagged 2 moved as one body. The undoped stacks' and crystalline oxides' values were calculated beforehand in our DFT code, with the same PAW files. A threshold shift is the vacuum step of a blank, which is the same stack with a layer of HfO₂, less this stack's. The learned potential is poor for open 4f shells, so it melted Y in place of Dy, and only the DFT relaxation tells the two apart. There Dy is trivalent, with its 4f electrons held in the core, so their levels are left out of the gap.", "check_against_measurements": "This method missed its check: for six elements, differences between mean shifts were 0.32 V off, where 0.25 was allowed and predicting no change gives 0.44. That supports a large change's direction, and not its size. The other quantities are unchecked. Measured with Dy alone, in other stacks: about −0.25 V from a 1 nm cap, of which an unknown share reached the interface (Van Elshocht et al., Journal of Vacuum Science and Technology B 27, 209, 2009). No measured shift was compared for Ge.", "limits": "There is no silicon channel, gate metal or fixed charge, and the layer was put at the interface by hand. The potentials have no explicit long-range electrostatics. PET-MAD's energies favour large dipoles more than r²SCAN's do, so it probably exaggerates differences between layers. The slab's free faces can set its gap. The melt's height is fixed by an assumed volume for each oxide, which the added thickness mostly repeats.", "note": "This is one small glass. Its step scatters from glass to glass by 0.6 to 1.2 V, depending on the layer, so only the mean of many is a prediction. A state's shares are as our DFT code divides it among the atoms, and another division would give other shares.", "caution": "Some of these results are doubtful; see the notes after them.", "zero_of_the_shifts": "The blank only adds HfO₂ to HfO₂, which should shift nothing, yet its vacuum step lies 0.26 ± 0.05 V from that of the stack with no layer, for an unknown cause. So the zero of these shifts is unsure by about that much, and those from the blank were mostly more negative than the measured ones. This layer's mean shift is negative from the blank and positive from the stack with no layer, so the calculation doesn't show which way it moves a threshold.", "threshold_shift_of_all_cells_V": {"mean": -0.14, "standard_error": 0.072, "cells": 127, "mean_from_the_stack_with_no_layer": 0.128}, "r2SCAN": {"vacuum_step_hafnia_less_silica_eV": -0.31, "slab_gap_eV": 3.574, "highest_filled_state_shares": {"O": 0.96, "Si": 0.0, "Hf": 0.04, "Dy": 0.0, "Ge": 0.0}, "lowest_empty_state_shares": {"O": 0.6, "Si": 0.04, "Hf": 0.16, "Dy": 0.02, "Ge": 0.18}, "threshold_shift_V": -0.696, "largest_force_left_eV_per_angstrom": 0.251, "dopants": {"Dy": {"effective_coordination_number": 4.61, "oxygen_bond_angstrom": 2.227, "share_of_its_oxygens_on_Si": 0.5, "share_of_its_oxygens_on_Hf": 0.25}, "Ge": {"effective_coordination_number": 4.01, "oxygen_bond_angstrom": 1.755, "share_of_its_oxygens_on_Si": 0.23, "share_of_its_oxygens_on_Hf": 0.59}}, "Si_O_Si_bridges": 41, "oxygens_on_one_Si": 14, "O_O_bonds": 0}, "structure_from_the_learned_potentials": {"cell_angstrom": [10.5, 10.5, 29.0], "elements": "O Si O Si O O O O O O Si O Si O O O O Si O Si O O O Si O O Si O O O O Si Si Si O O Si O Si O O O O O O O Si Si Si O Si O Si Si O Si O O O O Si O Si Si O O O O O O Si O O Hf O O Hf Hf Hf Hf O Hf O O Hf O Hf Hf Hf Hf O Hf O O O Hf O O Hf Hf O O O O O O O O O O O Hf Hf O O O O O Hf O Hf Hf O Hf Hf O O O Hf O O O O O O O Hf O O O O O O O Dy Dy O Ge Ge O O O Ge O Ge O O O O O O O O Ge O Ge O", "tags": "01110011101001001010010001100110000011100011000111010000011110111111101121121222211212222111122112211222212212121121222121121112222112111112121111111111111111111111111", "positions_angstrom": [[3.092, 1.121, 7.542], [6.908, 8.244, 11.031], [5.091, 6.352, 9.876], [5.572, 2.018, 10.932], [2.183, 6.984, 5.75], [3.866, 6.94, 7.791], [2.083, 2.001, 9.811], [10.249, 8.277, 9.842], [2.855, 3.815, 15.451], [9.058, 6.115, 8.46], [2.786, 0.758, 10.66], [5.565, 9.463, 7.383], [1.804, 0.98, 8.507], [0.163, 4.254, 19.007], [3.583, 2.873, 5.728], [0.832, 9.074, 6.389], [8.77, 3.938, 15.153], [8.568, 6.41, 6.949], [2.144, 10.188, 9.528], [7.041, 9.083, 7.945], [3.903, 4.361, 8.024], [2.922, 8.208, 13.481], [1.005, 6.893, 8.062], [4.42, 4.039, 6.51], [9.868, 6.897, 6.06], [2.915, 7.668, 10.764], [7.602, 4.607, 14.136], [9.535, 0.22, 5.381], [8.294, 2.97, 8.01], [8.829, 2.441, 13.185], [4.421, 0.85, 10.825], [8.001, 0.454, 5.914], [0.483, 0.132, 6.116], [3.167, 1.306, 5.936], [6.786, 10.088, 5.176], [8.024, 4.979, 6.326], [3.592, 4.462, 11.518], [7.605, 6.811, 10.917], [8.535, 5.529, 11.184], [7.524, 7.674, 7.191], [7.779, 2.079, 5.735], [0.487, 0.898, 7.562], [6.992, 8.976, 9.572], [10.076, 5.82, 10.664], [7.997, 10.326, 7.443], [5.934, 3.531, 6.717], [3.774, 6.914, 6.146], [7.888, 2.899, 9.565], [8.423, 1.432, 11.976], [6.231, 0.512, 14.675], [7.532, 3.424, 6.659], [4.196, 5.798, 12.266], [3.947, 5.738, 8.898], [5.308, 9.598, 5.786], [4.627, 8.132, 5.435], [0.841, 7.464, 6.538], [4.285, 0.281, 5.369], [6.366, 2.297, 9.562], [6.736, 1.438, 11.968], [8.826, 1.922, 10.476], [9.57, 2.586, 14.623], [4.343, 5.45, 5.682], [10.293, 6.803, 9.271], [4.302, 7.04, 11.177], [7.886, 4.302, 10.352], [9.467, 5.947, 17.556], [4.786, 3.355, 11.37], [2.993, 5.036, 10.111], [9.384, 0.18, 12.322], [1.712, 0.873, 5.304], [0.418, 5.65, 18.206], [8.291, 5.181, 12.79], [3.802, 3.208, 21.818], [3.936, 4.968, 16.889], [2.49, 1.327, 20.13], [9.003, 8.454, 23.772], [3.672, 10.218, 19.548], [10.3, 3.203, 23.4], [2.388, 8.455, 22.3], [5.052, 3.203, 23.402], [6.523, 10.203, 22.01], [7.312, 10.036, 16.133], [5.464, 8.974, 19.283], [9.052, 6.702, 21.814], [10.13, 0.939, 17.551], [9.002, 1.456, 23.772], [10.299, 6.702, 23.4], [10.301, 10.202, 23.401], [7.637, 1.453, 22.297], [1.809, 2.968, 19.249], [2.575, 8.574, 20.26], [5.324, 2.257, 18.224], [3.468, 3.357, 18.135], [9.052, 10.202, 21.815], [3.754, 8.456, 23.776], [8.801, 6.846, 19.656], [1.418, 7.849, 15.826], [3.753, 4.96, 23.776], [2.387, 4.956, 22.301], [2.684, 6.766, 19.49], [6.058, 8.577, 16.595], [0.944, 4.953, 23.822], [3.753, 1.456, 23.775], [9.003, 4.955, 23.773], [1.274, 6.705, 22.011], [1.948, 5.69, 17.648], [9.053, 3.204, 21.814], [6.196, 8.452, 23.82], [10.427, 1.802, 19.349], [6.525, 3.203, 22.012], [1.315, 2.191, 17.25], [5.051, 10.202, 23.401], [2.971, 1.783, 16.15], [7.167, 6.739, 18.234], [6.195, 1.453, 23.823], [6.4, 3.503, 13.894], [1.274, 3.204, 22.013], [1.274, 10.205, 22.012], [7.638, 4.953, 22.297], [5.312, 0.987, 19.806], [2.386, 1.455, 22.301], [7.64, 4.995, 17.079], [0.439, 6.879, 19.308], [7.637, 8.454, 22.297], [7.102, 10.344, 19.411], [7.918, 8.525, 20.139], [3.933, 1.706, 14.005], [3.802, 10.204, 21.817], [5.05, 6.702, 23.4], [6.523, 6.703, 22.01], [3.803, 6.706, 21.816], [8.097, 5.023, 20.104], [7.796, 1.557, 20.147], [0.945, 8.454, 23.824], [8.555, 10.093, 17.885], [3.79, 0.871, 17.762], [8.959, 3.154, 19.705], [6.539, 0.842, 17.574], [2.419, 4.894, 20.16], [0.945, 1.453, 23.824], [5.799, 4.36, 17.616], [6.195, 4.952, 23.822], [9.349, 1.403, 15.7], [3.217, 8.724, 17.92], [1.197, 8.718, 11.365], [3.985, 10.03, 13.426], [8.571, 9.278, 14.854], [5.672, 7.714, 18.066], [1.846, 4.099, 14.029], [4.407, 6.481, 18.359], [2.457, 3.752, 12.444], [7.064, 5.638, 15.26], [9.019, 9.151, 13.188], [7.511, 8.996, 12.307], [5.55, 2.129, 14.545], [0.651, 2.86, 14.386], [5.345, 8.222, 11.613], [2.329, 0.143, 12.07], [8.236, 3.231, 17.859], [3.802, 6.356, 15.5], [10.347, 8.14, 12.933], [0.827, 9.961, 17.485], [4.961, 2.552, 16.161], [2.422, 7.029, 14.639], [2.755, 10.356, 15.436], [2.13, 9.19, 16.658], [1.348, 5.757, 14.058]]}, "structure_after_r2SCAN": {"cell_angstrom": [10.5, 10.5, 29.0], "elements": "O Si O Si O O O O O O Si O Si O O O O Si O Si O O O Si O O Si O O O O Si Si Si O O Si O Si O O O O O O O Si Si Si O Si O Si Si O Si O O O O Si O Si Si O O O O O O Si O O Hf O O Hf Hf Hf Hf O Hf O O Hf O Hf Hf Hf Hf O Hf O O O Hf O O Hf Hf O O O O O O O O O O O Hf Hf O O O O O Hf O Hf Hf O Hf Hf O O O Hf O O O O O O O Hf O O O O O O O Dy Dy O Ge Ge O O O Ge O Ge O O O O O O O O Ge O Ge O", "tags": "01110011101001001010010001100110000011100011000111010000011110111111101121121222211212222111122112211222212212121121222121121112222112111112121111111111111111111111111", "positions_angstrom": [[3.092, 1.121, 7.542], [6.95, 8.315, 11.03], [5.105, 6.347, 9.863], [5.557, 2.198, 10.944], [2.183, 6.984, 5.75], [3.866, 6.94, 7.791], [2.03, 2.099, 9.736], [10.254, 8.348, 9.77], [3.037, 4.223, 15.293], [9.058, 6.115, 8.46], [2.755, 0.943, 10.659], [5.565, 9.463, 7.383], [1.804, 0.98, 8.507], [0.297, 4.814, 18.681], [3.583, 2.873, 5.728], [0.832, 9.074, 6.389], [8.787, 4.18, 15.119], [8.568, 6.41, 6.949], [2.19, 10.268, 9.572], [7.041, 9.083, 7.945], [3.903, 4.361, 8.024], [2.8, 8.537, 13.235], [1.005, 6.893, 8.062], [4.42, 4.039, 6.51], [9.868, 6.897, 6.06], [2.937, 7.773, 10.633], [7.775, 4.966, 14.036], [9.535, 0.22, 5.381], [8.294, 2.97, 8.01], [8.914, 2.569, 13.19], [4.394, 1.023, 10.872], [8.001, 0.454, 5.914], [0.483, 0.132, 6.116], [3.167, 1.306, 5.936], [6.786, 10.088, 5.176], [8.024, 4.979, 6.326], [3.557, 4.62, 11.502], [7.663, 6.895, 10.886], [8.636, 5.633, 11.106], [7.524, 7.674, 7.191], [7.779, 2.079, 5.735], [0.487, 0.898, 7.562], [7.024, 9.034, 9.566], [10.176, 5.888, 10.599], [7.997, 10.326, 7.443], [5.934, 3.531, 6.717], [3.774, 6.914, 6.146], [7.888, 2.994, 9.564], [8.43, 1.577, 12.0], [6.798, 1.071, 14.593], [7.532, 3.424, 6.659], [4.132, 5.969, 12.231], [3.947, 5.738, 8.898], [5.308, 9.598, 5.786], [4.627, 8.132, 5.435], [0.841, 7.464, 6.538], [4.285, 0.281, 5.369], [6.345, 2.434, 9.565], [6.725, 1.662, 11.991], [8.812, 2.026, 10.484], [9.625, 2.853, 14.615], [4.343, 5.45, 5.682], [10.309, 6.858, 9.235], [4.309, 7.155, 11.093], [7.922, 4.414, 10.309], [9.581, 6.587, 17.367], [4.762, 3.534, 11.346], [2.94, 5.115, 10.08], [9.333, 0.277, 12.266], [1.712, 0.873, 5.304], [0.537, 6.272, 17.998], [8.591, 5.32, 12.701], [4.062, 3.893, 21.63], [3.949, 5.566, 16.693], [2.699, 2.002, 19.941], [9.262, 9.14, 23.584], [3.921, 10.911, 19.407], [10.559, 3.888, 23.212], [2.648, 9.141, 22.112], [5.311, 3.889, 23.214], [6.783, 10.889, 21.822], [7.655, 10.526, 16.067], [5.638, 9.622, 19.136], [9.312, 7.388, 21.627], [10.472, 1.302, 17.56], [9.262, 2.142, 23.584], [10.559, 7.388, 23.212], [10.56, 10.888, 23.213], [7.896, 2.139, 22.109], [2.034, 3.604, 19.021], [2.801, 9.242, 20.047], [5.759, 2.947, 17.969], [3.732, 3.876, 17.936], [9.311, 10.888, 21.627], [4.013, 9.142, 23.588], [8.954, 7.522, 19.446], [1.44, 8.365, 15.688], [4.013, 5.646, 23.588], [2.647, 5.642, 22.113], [2.85, 7.408, 19.333], [6.19, 9.203, 16.422], [1.203, 5.639, 23.635], [4.013, 2.142, 23.587], [9.263, 5.64, 23.585], [1.534, 7.391, 21.824], [2.059, 6.271, 17.446], [9.313, 3.889, 21.626], [6.456, 9.138, 23.632], [10.58, 2.436, 19.174], [6.784, 3.888, 21.824], [1.585, 2.607, 17.112], [5.31, 10.888, 23.214], [3.264, 2.179, 16.028], [7.226, 7.394, 18.072], [6.455, 2.139, 23.635], [6.499, 3.986, 13.736], [1.534, 3.889, 21.825], [1.534, 10.891, 21.824], [7.897, 5.639, 22.109], [5.546, 1.714, 19.605], [2.646, 2.14, 22.113], [7.686, 5.746, 16.901], [0.589, 7.472, 19.122], [7.896, 9.14, 22.109], [7.294, 10.968, 19.3], [8.091, 9.165, 20.002], [4.254, 1.956, 13.873], [4.062, 10.89, 21.629], [5.31, 7.388, 23.213], [6.783, 7.388, 21.822], [4.062, 7.392, 21.628], [8.341, 5.706, 19.95], [8.046, 2.18, 19.994], [1.205, 9.139, 23.636], [8.844, 10.543, 17.845], [4.044, 1.303, 17.585], [9.106, 3.813, 19.54], [6.847, 1.373, 17.466], [2.572, 5.518, 19.955], [1.205, 2.138, 23.636], [5.83, 5.098, 17.038], [6.455, 5.638, 23.634], [9.516, 1.708, 15.758], [3.569, 9.065, 17.668], [1.228, 8.852, 11.284], [3.992, 10.327, 13.275], [8.769, 9.481, 14.84], [5.644, 8.376, 17.865], [1.863, 4.442, 13.997], [4.572, 6.97, 18.282], [2.414, 3.947, 12.428], [7.395, 6.21, 14.983], [9.048, 9.253, 13.16], [7.5, 9.051, 12.344], [5.844, 2.499, 14.382], [0.687, 3.215, 14.393], [5.368, 8.308, 11.529], [2.251, 0.397, 12.066], [7.866, 3.943, 17.931], [3.8, 6.922, 15.27], [10.362, 8.244, 12.826], [1.257, 10.379, 17.572], [5.236, 2.905, 15.988], [2.327, 7.442, 14.475], [2.945, 10.733, 15.286], [2.371, 9.578, 16.524], [1.312, 6.082, 14.017]]}, "notes_on_the_results": {"known_limit": "Where our DFT code holds a lanthanide's 4f shell in the core, it uses pslibrary's PAW files with an added f projector. That projector was set by agreement with VASP, so a repeat in VASP isn't wholly independent. "}, "run_times": ["melt and quench of 2 cells with the learned potential PET-MAD, 64 runs (167 atoms): 2,056 to 4,812 s each on 4 vCPUs (AMD EPYC, Intel Xeon).", "r²SCAN relaxation in our DFT code, 127 runs (167 atoms): 103 to 2,742 s each on 16 vCPUs (AMD EPYC, Intel Xeon).", "HSE06 single point in our DFT code, 4 runs (167 atoms): 572 to 2,752 s each on 16 vCPUs (AMD EPYC, Intel Xeon)."]}